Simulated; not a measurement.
{"formula": "Ag2TiTe3", "space_group": "P2_1/m", "property": "relaxed structure and formation energy", "method": {"name": "r²SCAN+rVV10", "program": "dft", "known_error": "On layered crystals in our tests, it missed measured formation enthalpies by 0.08 eV per atom and volumes by 1.9% on average. Its competing phases and elements may have used any of our builds. Put on one zero, their energies agreed within 0.13 meV per atom in nine of ten, but about one magnetic run in fifty ended in another state."}, "notes": ["A learned potential took the relaxation's first steps, and DFT finished it. No distortion of lower symmetry was looked for, except any that an order of spins or orbitals brings, so the crystal may be unstable against one.", "The values with spin–orbit coupling rest on a further run, with no atom moved. All the others leave it out.", "The hull is built from a list of measured and predicted phases of these elements, in the same method. Most of those were relaxed by a learned potential and then loosely by DFT, which in a few left the potential's cell as it was.", "In our tests the cohesive energies of 22 transition metals missed by 0.4 eV per atom on average, and a compound carries its elements' errors in proportion.", "A label such as Ag1 counts that element's sites, in the structure's order.", "The formation energy is relative to fcc Ag, ω-Ti (lower in r²SCAN+rVV10 than its usual form) and trigonal Te.", "r²SCAN+rVV10 puts Cu's and Ag's filled d levels too high, so such a compound's gap is typically 0.6 to 1.1 eV too narrow, and can close."], "caution": "Some of these results are doubtful; see the notes after them.", "values": {"formation_energy_eV_per_atom": -0.389, "energy_above_hull_meV_per_atom": 67, "cohesive_energy_eV_per_atom": 3.52, "band_gap_eV": 0.17, "gap_is_direct": false, "least_direct_gap_eV": 0.23, "density_g_per_cm3": 6.63, "volume_Å3_per_atom": 26.98, "magnetic_order": "none", "formation_energy_with_spin_orbit_eV_per_atom": -0.384, "band_gap_with_spin_orbit_eV": 0.18, "least_direct_gap_with_spin_orbit_eV": 0.22, "dimensions_of_bonding": 2, "is_polar": false, "nearest_neighbours_Å": {"Ti–Te": 2.62, "Ag–Te": 2.73}, "neighbours": {"Ag1": "4 Te (1 at 2.76, 2 at 2.83 and 1 at 2.94 Å), 2 Ag at 2.84 Å and 3 Ti (1 at 3.20 and 2 at 3.25 Å)", "Ag2": "4 Te (1 at 2.73, 2 at 2.81 and 1 at 2.84 Å), 2 Ag at 2.87 Å and 2 Ti at 3.14 Å [AgTe₄ tetrahedron, angles 89 to 119°]", "Ti": "5 Te (1 at 2.62 and 4 at 2.84 Å) and 5 Ag (2 at 3.14, 1 at 3.20 and 2 at 3.25 Å)", "Te1": "1 Ti at 2.62 Å and 3 Ag (2 at 2.81 and 1 at 2.84 Å)", "Te2": "3 Ag (2 at 2.83 and 1 at 2.94 Å) and 2 Ti at 2.84 Å", "Te3": "2 Ag at 2.73 and 2.76 Å and 2 Ti at 2.84 Å"}, "shortest_distances_of_other_pairs_Å": {"Ti–Ti": 3.94}, "lowest_mixture_of_other_formulas": [{"formula": "Ag2Te", "space_group": "P2_1/c", "share_of_atoms": 0.5, "formation_energy_eV_per_atom": -0.081, "structure_is_from": "the Materials Project"}, {"formula": "TiTe2", "space_group": "P-3m1", "share_of_atoms": 0.5, "formation_energy_eV_per_atom": -0.83, "structure_is_from": "the Materials Project"}], "energy_above_that_mixture_meV_per_atom": 67}, "structure": {"cell": {"a": 7.725, "b": 3.938, "c": 10.752, "beta": 98.11}, "sites": [["Ag", "2e", 0.0668, 0.25, 0.4245], ["Ag", "2e", 0.6062, 0.25, 0.0721], ["Ti", "2e", 0.2351, 0.25, 0.7145], ["Te", "2e", 0.5682, 0.25, 0.8059], ["Te", "2e", 0.6974, 0.25, 0.4634], ["Te", "2e", 0.953, 0.25, 0.169]], "relaxed_in": "r²SCAN+rVV10", "before_relaxation": {"source": "a calculated one from the Alexandria database", "space_group": "P2_1/m", "cell": {"a": 8.052, "b": 3.959, "c": 10.985, "beta": 99.88}, "sites": [["Ag", "2e", 0.0639, 0.25, 0.426], ["Ag", "2e", 0.6061, 0.25, 0.074], ["Ti", "2e", 0.2358, 0.25, 0.7128], ["Te", "2e", 0.5608, 0.25, 0.8075], ["Te", "2e", 0.7011, 0.25, 0.4623], ["Te", "2e", 0.9439, 0.25, 0.1739]]}}, "notes_on_the_results": {"notes": ["With a gap as narrow as this crystal's, r²SCAN+rVV10 can put the wrong valley lowest, as it does in Ge.", "Through its 4 Te, Ag1 shares edges with 2 Ag and 3 Ti, and corners with 3 Ag (Ag–Te–Ag 88 to 122°) and 2 Ti. Through its 4 Te, Ag2 shares edges with 2 Ag and 2 Ti, and corners with 3 Ag (Ag–Te–Ag 89 to 122°) and 1 Ti. Through its 5 Te, Ti shares edges with 5 Ag and 2 Ti, and corners with 3 Ag.", "The strongest bonds, judged by their lengths, form layers, and the shortest contact between those is Te–Te at 3.80 Å.", "Another structure of this formula, one built by analogy with a form of Cu₂TiTe₃, in space group C2/m, lies 25 meV per atom below the crystal. That structure has a formation energy of −0.413 eV per atom and 26.2 Å³ per atom, and is listed with 12 atoms in its primitive cell. On its own mesh of k-points, that structure's gap is 0.3 eV in r²SCAN+rVV10 (a full calculation, which looks between those k-points, may find it up to 1 eV narrower, or closed).", "No moments survive from a start with parallel spins.", "The band gap is indirect, from the zone-boundary point k = (0.5, 0, 0) to a point near k = (0.17, 0, −0.4). The least direct gap lies at a point near k = (0.26, 0, −0.41). Here k is in the reciprocal axes of the conventional cell.", "Spin–orbit coupling changes the gap by at most a third, and on average narrows the direct gaps by under a third of the least one, so the bands are taken not to be inverted by it."]}, "run_times": {"relaxation_and_ground_state": ["The learned potential PET-MAD, first guess at the structure, which DFT may not use (12 atoms): 15 s on 4 vCPUs (AMD EPYC).", "r²SCAN+rVV10 single point, 4 runs (12 atoms): from 17 s (40 k-points, light settings) to 46 s (30 k-points, spin-polarised) on 4 vCPUs (Intel Xeon), summing to 2.0 min.", "r²SCAN+rVV10 single point (12 atoms, 144 k-points): 19 s on 16 vCPUs (Intel Xeon).", "r²SCAN+rVV10 relaxation, 2 runs (12 atoms): 20 s (60 k-points, 8 steps) and 20 s (120 k-points, 2 steps) on 16 vCPUs (Intel Xeon).", "r²SCAN+rVV10 single point with band energies, 3 runs (12 atoms, 72 k-points): from 9 s (bands at 36 k-points) to 21 s (bands at 136 k-points) on 16 vCPUs (Intel Xeon), summing to 39 s.", "r²SCAN+rVV10+SOC single point with band energies, 2 runs (12 atoms, 40 k-points): 18 s (with a search for the band edges over many further k-points) and 19 s (bands at 14 k-points) on 16 vCPUs (Intel Xeon).", "Together these used 45 vCPU-minutes."]}}